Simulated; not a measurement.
{"material": "amorphous Si₆₅Al₂₁B₁₄ oxide", "nominal_atomic_percent": {"Al": 7.43, "B": 4.96, "O": 64.6, "Si": 23.01}, "how_its_cells_were_made": "The learned potential PET-MAD-S 1.6 cooled 6 melts of about 98 atoms (starting temperature 3900 to 4500 K) at 110 to 120 K/ps, with its pressure corrected to DFT's, to 45% of their starting temperature, and then to 300 K in a few ps. VASP, in r²SCAN+rVV10 without spin, then relaxed each glass's atoms and volume at 0 K. Springs kept the hot anions from pairing. So fast a quench leaves more disorder than a real glass has, and the composition may really crystallise or unmix.", "cell": "Number 5 of 6. One cell's values scatter about the glass's.", "atoms_in_the_cell": {"Al": 7, "B": 5, "O": 62, "Si": 22}, "structure": {"method": "A learned potential's quench, last relaxed in r²SCAN+rVV10 by our DFT code.", "cubic_cell_side_angstrom": 11.072, "positions_angstrom": {"Al": [[1.09, 6.72, 3.03], [4.64, 10.04, 1.94], [7.6, 10.6, 1.19], [2.46, 4.41, 4.81], [4.42, 10.66, 5.06], [8.69, 9.01, 3.65], [8.01, 1.89, 10.04]], "B": [[5.09, 7.54, 1.49], [2.57, 10.71, 2.8], [4.52, 5.85, 5.52], [10.73, 3.08, 1.47], [9.54, 1.78, 4.99]], "O": [[1.9, 2.26, 7.4], [10.19, 7.61, 0.33], [9.44, 3.1, 5.33], [4.81, 8.42, 2.48], [10.24, 9.72, 4.03], [7.82, 6.79, 7.13], [3.44, 0.57, 6.32], [10.01, 8.13, 6.44], [2.61, 8.44, 10.52], [5.13, 1.93, 0.93], [9.85, 9.31, 9.43], [7.67, 1.27, 0.7], [2.38, 9.72, 8.11], [2.46, 5.46, 3.3], [0.06, 1.82, 0.97], [2.83, 10.19, 1.49], [3.4, 3.02, 5.3], [7.01, 3.69, 1.42], [8.55, 0.51, 9.16], [10.04, 5.67, 5.71], [10.68, 6.13, 2.46], [3.5, 9.32, 5.69], [6.52, 2.35, 9.32], [4.48, 2.72, 7.73], [7.82, 8.52, 5.06], [0.65, 3.99, 1.03], [3.17, 5.68, 6.01], [10.76, 1.21, 4.72], [8.06, 9.47, 7.48], [10.84, 3.82, 7.43], [1.03, 10.41, 5.9], [5.91, 10.5, 1.01], [8.81, 3.36, 10.54], [2.7, 2.33, 0.27], [0.84, 7.3, 4.64], [5.64, 7.86, 0.29], [5.42, 6.38, 6.33], [1.41, 10.91, 3.34], [0.79, 2.9, 9.65], [6.06, 7.16, 8.92], [8.6, 7.79, 2.45], [6.04, 11.04, 5.03], [1.79, 7.86, 1.91], [0.57, 9.76, 0.3], [6.15, 4.71, 8.16], [4.7, 6.25, 1.66], [9.54, 3.39, 2.0], [7.74, 10.45, 3.03], [4.73, 5.36, 4.24], [0.97, 6.72, 7.13], [3.25, 7.2, 8.3], [3.84, 10.91, 3.37], [9.13, 10.02, 0.79], [4.69, 9.25, 9.27], [8.6, 5.66, 0.88], [8.41, 1.04, 4.98], [3.97, 3.92, 1.92], [4.55, 3.84, 10.2], [2.17, 4.72, 8.25], [6.6, 1.69, 3.12], [0.85, 4.04, 5.05], [7.25, 9.38, 9.93]], "Si": [[2.46, 10.19, 6.57], [4.11, 3.09, 0.51], [10.54, 4.15, 5.85], [3.21, 8.66, 9.04], [1.12, 3.44, 8.19], [5.45, 3.41, 8.86], [10.99, 6.98, 5.9], [5.95, 8.43, 9.89], [0.24, 10.77, 4.51], [2.38, 6.12, 7.49], [1.85, 8.95, 0.78], [3.35, 2.23, 6.69], [8.51, 4.07, 0.88], [8.44, 10.0, 8.96], [7.19, 0.53, 4.08], [4.02, 5.3, 2.73], [6.4, 6.23, 7.65], [6.58, 2.15, 1.57], [9.52, 6.8, 1.59], [1.16, 2.71, 0.12], [8.39, 8.21, 6.51], [10.16, 9.17, 11.01]]}}, "density": {"method": "The volume that VASP's r²SCAN+rVV10 gave after the learned potential's quench.", "known_error": "It was 4% from the measured density (root mean square) in 45 oxide glasses and dense films.", "g_per_cm3": 2.27}, "thermal_conductivity": {"method": "Calculated by the harmonic theory of Allen and Feldman, in r²SCAN+rVV10 without spin, by our plane-wave PAW DFT code. That relaxed the cell's atoms again at its volume, to 0.003 eV/Å, and found its force constants by perturbation theory, at 500 eV and Γ. They were interpolated to 4×4×4 wavevectors, with the long-ranged forces of the Born charges. A mode's diffusivity sums its couplings to the others by the heat flux, and we gave that sum's delta function a Gaussian's standard deviation of 1.6 meV, which is four spacings of the lower half of the modes. The modes have Bose–Einstein statistics, and the structure is frozen at every temperature. Anharmonicity, the long free paths of sound waves, any electrons' heat and a film's interfaces are left out.", "known_error": "It usually reads low, and it failed its check on films. For about 55 bulk oxide glasses at room temperature, it gave a median 0.8 of the measured value, and 0.65 to 1.1 for eight in ten. About a quarter of those were measured as diffusivities, which we multiplied by our own heat capacities. For 19 oxide and nitride films the median was 0.8 too, but that range was 0.5 to 1.6, and it predicted the changes between one laboratory's films no better than assuming none. In–Zn and In–Ga–Zn oxides read 0.45 to 0.75, and no oxide of Hf or Zr could be checked. Other temperatures are nearly unchecked, and the cold values can be much lower still, as Si₃N₄'s was at 100 K.", "at_300_k_w_per_m_k": 0.85, "along_x_y_and_z_at_300_k_w_per_m_k": [0.915, 0.754, 0.879], "by_temperature_w_per_m_k": {"100 K": 0.411, "150 K": 0.58, "200 K": 0.699, "250 K": 0.785, "300 K": 0.85, "400 K": 0.939, "500 K": 0.995, "600 K": 1.03}}, "dielectric_response": {"method": "Perturbation theory in r²SCAN+rVV10 by our DFT code, on a shifted 2×2×2 mesh, with the ions' part from the harmonic modes at Γ. One soft mode can dominate that part in a cell.", "known_error": "These weren't themselves checked against measurements. In 356 oxide cells both constants were a median 2% above those of a method in VASP, whose static constant erred by about 25% against measured oxides. That one was 1.6 to 1.8 times too high for five of nine films with much La or Zr, and only 0.4 to 0.6 of the four highest measured constants, those of Nb₂O₅, SrTa₂O₆, LaLuO₃ and a bismuth borate.", "electronic_dielectric_constant": 2.22, "static_dielectric_constant": 4.21, "mean_born_charges_e": {"Al": 2.63, "B": 2.14, "O": -1.6, "Si": 3.19}}, "run_times": ["r²SCAN+rVV10 relaxation, perturbation theory with a field and Allen–Feldman sums in our DFT code (96 atoms): 421 s on 16 vCPUs (AMD EPYC)."]}